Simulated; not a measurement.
{"formula": "LaFeCo2", "space_group": "R-3m", "property": "magnetocrystalline anisotropy and orbital moments", "method": {"name": "r²SCAN with spin–orbit coupling, in the projected form, by second variation, summed by tetrahedra", "program": "dft", "known_error": "On 20 ferromagnetic metals in our tests, given their measured structures and orders, it had the measured easy direction for 16 and the anisotropy constant within a factor of two for 10, but another order can reverse its sign. r²SCAN has no unique form for spins that can tilt. On 60 random magnets with small cells, in the DFT code but with smearing, older PAW data and coarser k-meshes, the spin–orbit part in its multicollinear form, which we trust less, differed from the projected form's by a median of 21%, and had the other sign for 6. In the projected form, second variation came within 10% of self-consistent runs for 56 of the 58 of those that had both."}, "notes": ["The anisotropy is for 0 K, and includes the dipolar energy. We haven't tested the orbital moments against measurements.", "The remaining notes are on the crystal's structure and ground state.", "r²SCAN puts the magnetic metals Cr, Fe and Co too low in energy beside many of their compounds, so one that has been made can seem unstable, most of all where that element is among its competing phases.", "r²SCAN can give a metal moments that are too large, or that the real one lacks, and can choose the wrong order."], "structure": {"cell": {"a": 4.107, "c": 15.109}, "sites": [["La", "3a", 0, 0, 0], ["Fe", "3b", 0, 0, 0.5], ["Co", "6c", 0, 0, 0.1862]], "relaxed_in": "r²SCAN", "starting_structure": "a calculated one from the Alexandria database"}, "values": {"anisotropy_constant_MJ_per_m3": 1.26, "anisotropy_energy_meV_per_magnetic_atom": 0.19, "easy_axis": "c", "direction_is_clear_of_the_k_point_error": true, "orbital_moments_μB": {"spins along c": {"Fe": 0.062, "Co": 0.07}, "spins along a": {"Fe": 0.047, "Co": 0.076}}}, "ground_state": {"method": "r²SCAN", "program": "dft", "energy_above_hull_meV_per_atom": 171, "magnetic_order": "antiferromagnetic"}, "notes_on_the_results": {"notes": ["In the calculated order, spins are parallel out to 4.11 Å, and opposed in 1/4 of the Co–Fe pairs at 4.75 Å and in none of the Co–Co pairs at 4.78 Å. The real crystal's pattern can be another.", "Spin–orbit coupling is added to the collinear state by second variation. In r²SCAN the spin moments within atomic spheres are Fe ±2.65, Co ±1.68 μB. The magnetic atoms are taken to be those of Fe and Co.", "The easy axis is c. Spins at right angles to it, along a, cost 0.193 meV per magnetic atom more, so K = 1.26 MJ/m³, to within about 0.02 from the k-points and how they are summed.", "In meV per magnetic atom, the energy along a less that along c is made of +0.299 from spin–orbit coupling in second variation with smearing, −0.004 from removing the smearing and −0.102 from the dipolar fields between the atoms (without a sample's shape). Half the change in each element's spin–orbit energy is La −0.015, Fe +0.202, Co +0.106. That splits what two elements cause together equally between them, and would add up to the first part if second order were exact.", "Orbital moments are means over a site's atoms, projected on orthogonalised (Löwdin) atomic orbitals, in second variation, and positive where parallel to the atom's spin.", "The dipolar part is summed over the spin density of the run without spin–orbit coupling. It leaves out each atom's field on itself, taking an atom to be all the points that lie nearest to it. With touching spheres as the atoms, it would be −0.105 meV per magnetic atom, in place of −0.102.", "In its projected form, r²SCAN sees the spin density only along the direction that is being tested, so a tilt of the spins away from that direction has no exchange field.", "The finest k-mesh has 3,136 points. The directions' energies are summed on it by tetrahedra, which have no smearing but converge more slowly with the k-mesh. The density, the spin and orbital moments and the elements' shares have a Gaussian smearing of 0.1 eV. The PAW data and the cutoff, of 561 eV, are the defaults of the DFT code."]}, "run_times": {"this_property": ["r²SCAN single point (8 atoms, 392 k-points, spin-polarised): 23 s on 4 vCPUs (Intel Xeon).", "NumPy and SciPy, dipolar sum over the spin density: 3 s on 4 vCPUs (Intel Xeon).", "r²SCAN single point with force-theorem magnetic anisotropy, continued from the converged state, 2 runs (8 atoms, 392 k-points, spin-polarised): 74 s and 4.4 min (3,136-point k-mesh for the non-self-consistent bands) on 4 vCPUs (Intel Xeon).", "Together these used 24 vCPU-minutes."]}}